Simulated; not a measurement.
{"formula": "K3NaW2O8", "space_group": "C2/c", "property": "infrared spectrum", "method": {"name": "r²SCAN, from the harmonic vibrations at Γ and the Born charges", "program": "dft", "known_error": "In our tests of r²SCAN on 200 measured infrared and Raman lines of 41 crystals, half of the frequencies were within 1.6% and nine in ten within 7%, soft ones worst, but no intensity was compared with a measurement."}, "notes": ["By symmetry, the optical modes are 19Ag + 20Bg, seen in Raman spectra alone; and 21Au + 21Bu, seen in infrared spectra alone.", "Only a few kinds of bond are examined in naming a mode's motion, so it may also stretch others.", "The lines are at their harmonic, transverse frequencies. Stability away from Γ wasn't calculated. Intensities are areas, averaged over directions and for a mole of the formula as it's written. A relative one has the largest as 100, and is null where symmetry forbids the line. Brackets give the direction of the field that is absorbed. Only the main shares of the kinetic energy are given.", "The values leave out spin–orbit coupling.", "The remaining notes are on the crystal's structure and ground state.", "In a wide-gap oxide of Ti, V, Nb, Ta, Mo or W, the gap in r²SCAN is typically 0 to 15% below the measured edge of absorption, by our tests."], "caution": "Some of these results are doubtful; see the notes after them.", "structure": {"cell": {"a": 10.406, "b": 6.04, "c": 15.212, "beta": 90.62}, "sites": [["K", "4e", 0, 0.066, 0.25], ["K", "8f", 0.173, 0.4726, 0.9155], ["Na", "4a", 0, 0, 0], ["W", "8f", 0.1613, 0.4751, 0.6391], ["O", "8f", 0.0721, 0.2257, 0.6243], ["O", "8f", 0.0795, 0.3111, 0.0801], ["O", "8f", 0.1759, 0.4401, 0.2505], ["O", "8f", 0.1858, 0.0529, 0.4116]], "relaxed_in": "r²SCAN", "starting_structure": "a measured one from the Crystallography Open Database"}, "values": {"infrared_active_lines": 42, "strongest_line_cm-1": 861, "its_intensity_km_per_mol": 1050, "total_intensity_km_per_mol": 4840, "highest_polar_longitudinal_frequency_cm-1": 951, "lines": [{"frequency_cm-1": 29, "symmetry": "Au (∥ b)", "relative_intensity": 0, "raman_active": false, "kinetic_energy": "W 58%, O 22%, K 16%", "motion": "shifts WO₄ groups"}, {"frequency_cm-1": 35, "symmetry": "Bg", "relative_intensity": null, "raman_active": true, "kinetic_energy": "W 55%, O 27%, K 18%", "motion": "shifts WO₄ groups"}, {"frequency_cm-1": 36, "symmetry": "Bu (⊥ b)", "relative_intensity": 0, "raman_active": false, "kinetic_energy": "W 58%, O 20%, K 17%", "motion": "shifts WO₄ groups"}, {"frequency_cm-1": 38, "symmetry": "Ag", "relative_intensity": null, "raman_active": true, "kinetic_energy": "W 59%, O 22%, K 19%", "motion": "shifts WO₄ groups"}, {"frequency_cm-1": 43, "symmetry": "Ag", "relative_intensity": null, "raman_active": true, "kinetic_energy": "W 46%, O 43%", "motion": "shifts WO₄ groups"}, {"frequency_cm-1": 53, "symmetry": "Ag", "relative_intensity": null, "raman_active": true, "kinetic_energy": "O 53%, W 34%"}, {"frequency_cm-1": 57, "symmetry": "Bg", "relative_intensity": null, "raman_active": true, "kinetic_energy": "O 57%, W 32%"}, {"frequency_cm-1": 58, "symmetry": "Bg", "relative_intensity": null, "raman_active": true, "kinetic_energy": "O 50%, W 40%"}, {"frequency_cm-1": 59, "symmetry": "Au (∥ b)", "relative_intensity": 0, "raman_active": false, "kinetic_energy": "O 91%", "motion": "turns WO₄ groups"}, {"frequency_cm-1": 63, "symmetry": "Ag", "relative_intensity": null, "raman_active": true, "kinetic_energy": "O 69%, W 25%", "motion": "turns WO₄ groups"}, {"frequency_cm-1": 65, "symmetry": "Bu (⊥ b)", "relative_intensity": 0, "raman_active": false, "kinetic_energy": "O 89%", "motion": "turns WO₄ groups"}, {"frequency_cm-1": 70, "symmetry": "Bg", "relative_intensity": null, "raman_active": true, "kinetic_energy": "O 78%, K 19%", "motion": "turns WO₄ groups"}, {"frequency_cm-1": 75, "symmetry": "Au (∥ b)", "relative_intensity": 0, "raman_active": false, "kinetic_energy": "W 64%, O 26%", "motion": "shifts WO₄ groups"}, {"frequency_cm-1": 75, "symmetry": "Bu (⊥ b)", "relative_intensity": 2, "raman_active": false, "kinetic_energy": "K 61%, O 37%"}, {"frequency_cm-1": 79, "symmetry": "Bu (⊥ b)", "relative_intensity": 6, "raman_active": false, "kinetic_energy": "O 49%, K 45%"}, {"frequency_cm-1": 81, "symmetry": "Bg", "relative_intensity": null, "raman_active": true, "kinetic_energy": "K 46%, W 32%, O 21%"}, {"frequency_cm-1": 85, "symmetry": "Bg", "relative_intensity": null, "raman_active": true, "kinetic_energy": "K 48%, W 33%, O 19%"}, {"frequency_cm-1": 94, "symmetry": "Ag", "relative_intensity": null, "raman_active": true, "kinetic_energy": "O 70%, K 24%", "motion": "turns WO₄ groups"}, {"frequency_cm-1": 101, "symmetry": "Au (∥ b)", "relative_intensity": 0, "raman_active": false, "kinetic_energy": "K 65%, O 27%"}, {"frequency_cm-1": 102, "symmetry": "Bu (⊥ b)", "relative_intensity": 4, "raman_active": false, "kinetic_energy": "K 83%"}, {"frequency_cm-1": 103, "symmetry": "Bg", "relative_intensity": null, "raman_active": true, "kinetic_energy": "K 85%"}, {"frequency_cm-1": 105, "symmetry": "Au (∥ b)", "relative_intensity": 7, "raman_active": false, "kinetic_energy": "K 81%"}, {"frequency_cm-1": 105, "symmetry": "Ag", "relative_intensity": null, "raman_active": true, "kinetic_energy": "O 42%, K 32%, W 26%"}, {"frequency_cm-1": 106, "symmetry": "Bu (⊥ b)", "relative_intensity": 4, "raman_active": false, "kinetic_energy": "K 64%, O 28%"}, {"frequency_cm-1": 107, "symmetry": "Au (∥ b)", "relative_intensity": 0, "raman_active": false, "kinetic_energy": "O 65%, K 26%", "motion": "turns WO₄ groups"}, {"frequency_cm-1": 108, "symmetry": "Ag", "relative_intensity": null, "raman_active": true, "kinetic_energy": "K 64%, O 25%"}, {"frequency_cm-1": 111, "symmetry": "Bu (⊥ b)", "relative_intensity": 1, "raman_active": false, "kinetic_energy": "K 55%, O 31%"}, {"frequency_cm-1": 112, "symmetry": "Bg", "relative_intensity": null, "raman_active": true, "kinetic_energy": "K 85%"}, {"frequency_cm-1": 114, "symmetry": "Ag", "relative_intensity": null, "raman_active": true, "kinetic_energy": "K 71%, O 21%"}, {"frequency_cm-1": 117, "symmetry": "Au (∥ b)", "relative_intensity": 0, "raman_active": false, "kinetic_energy": "O 88%", "motion": "turns WO₄ groups"}, {"frequency_cm-1": 120, "symmetry": "Bg", "relative_intensity": null, "raman_active": true, "kinetic_energy": "O 47%, K 41%"}, {"frequency_cm-1": 137, "symmetry": "Au (∥ b)", "relative_intensity": 4, "raman_active": false, "kinetic_energy": "K 79%"}, {"frequency_cm-1": 140, "symmetry": "Ag", "relative_intensity": null, "raman_active": true, "kinetic_energy": "K 78%"}, {"frequency_cm-1": 148, "symmetry": "Bu (⊥ b)", "relative_intensity": 6, "raman_active": false, "kinetic_energy": "K 46%, O 42%"}, {"frequency_cm-1": 158, "symmetry": "Bg", "relative_intensity": null, "raman_active": true, "kinetic_energy": "O 49%, K 45%"}, {"frequency_cm-1": 172, "symmetry": "Bg", "relative_intensity": null, "raman_active": true, "kinetic_energy": "K 88%"}, {"frequency_cm-1": 174, "symmetry": "Bu (⊥ b)", "relative_intensity": 1, "raman_active": false, "kinetic_energy": "Na 71%, K 21%"}, {"frequency_cm-1": 174, "symmetry": "Au (∥ b)", "relative_intensity": 0, "raman_active": false, "kinetic_energy": "K 68%, Na 17%"}, {"frequency_cm-1": 180, "symmetry": "Au (∥ b)", "relative_intensity": 7, "raman_active": false, "kinetic_energy": "Na 86%"}, {"frequency_cm-1": 182, "symmetry": "Ag", "relative_intensity": null, "raman_active": true, "kinetic_energy": "K 78%, O 18%"}, {"frequency_cm-1": 185, "symmetry": "Bu (⊥ b)", "relative_intensity": 4, "raman_active": false, "kinetic_energy": "K 38%, Na 36%, O 23%"}, {"frequency_cm-1": 200, "symmetry": "Bu (⊥ b)", "relative_intensity": 8, "raman_active": false, "kinetic_energy": "Na 88%"}, {"frequency_cm-1": 201, "symmetry": "Au (∥ b)", "relative_intensity": 2, "raman_active": false, "kinetic_energy": "Na 93%"}, {"frequency_cm-1": 204, "symmetry": "Bu (⊥ b)", "relative_intensity": 6, "raman_active": false, "kinetic_energy": "Na 82%"}, {"frequency_cm-1": 209, "symmetry": "Au (∥ b)", "relative_intensity": 1, "raman_active": false, "kinetic_energy": "Na 76%"}, {"frequency_cm-1": 281, "symmetry": "Bg", "relative_intensity": null, "raman_active": true, "kinetic_energy": "O 84%, W 15%", "motion": "bends WO₄ groups"}, {"frequency_cm-1": 288, "symmetry": "Bu (⊥ b)", "relative_intensity": 9, "raman_active": false, "kinetic_energy": "O 84%", "motion": "bends WO₄ groups"}, {"frequency_cm-1": 292, "symmetry": "Ag", "relative_intensity": null, "raman_active": true, "kinetic_energy": "O 88%", "motion": "bends WO₄ groups"}, {"frequency_cm-1": 299, "symmetry": "Au (∥ b)", "relative_intensity": 12, "raman_active": false, "kinetic_energy": "O 87%", "motion": "bends WO₄ groups"}, {"frequency_cm-1": 309, "symmetry": "Ag", "relative_intensity": null, "raman_active": true, "kinetic_energy": "O 91%", "motion": "bends WO₄ groups"}, {"frequency_cm-1": 310, "symmetry": "Au (∥ b)", "relative_intensity": 0, "raman_active": false, "kinetic_energy": "O 94%", "motion": "bends WO₄ groups"}, {"frequency_cm-1": 319, "symmetry": "Bu (⊥ b)", "relative_intensity": 5, "raman_active": false, "kinetic_energy": "O 93%", "motion": "bends WO₄ groups"}, {"frequency_cm-1": 323, "symmetry": "Au (∥ b)", "relative_intensity": 0, "raman_active": false, "kinetic_energy": "O 92%", "motion": "bends WO₄ groups"}, {"frequency_cm-1": 327, "symmetry": "Ag", "relative_intensity": null, "raman_active": true, "kinetic_energy": "O 96%", "motion": "bends WO₄ groups"}, {"frequency_cm-1": 327, "symmetry": "Bu (⊥ b)", "relative_intensity": 9, "raman_active": false, "kinetic_energy": "O 90%", "motion": "bends WO₄ groups"}, {"frequency_cm-1": 327, "symmetry": "Bg", "relative_intensity": null, "raman_active": true, "kinetic_energy": "O 93%", "motion": "bends WO₄ groups"}, {"frequency_cm-1": 331, "symmetry": "Bg", "relative_intensity": null, "raman_active": true, "kinetic_energy": "O 94%", "motion": "bends WO₄ groups"}, {"frequency_cm-1": 332, "symmetry": "Bu (⊥ b)", "relative_intensity": 3, "raman_active": false, "kinetic_energy": "O 94%", "motion": "bends WO₄ groups"}, {"frequency_cm-1": 333, "symmetry": "Au (∥ b)", "relative_intensity": 3, "raman_active": false, "kinetic_energy": "O 94%", "motion": "bends WO₄ groups"}, {"frequency_cm-1": 343, "symmetry": "Bg", "relative_intensity": null, "raman_active": true, "kinetic_energy": "O 94%", "motion": "bends WO₄ groups"}, {"frequency_cm-1": 343, "symmetry": "Ag", "relative_intensity": null, "raman_active": true, "kinetic_energy": "O 94%", "motion": "bends WO₄ groups"}, {"frequency_cm-1": 345, "symmetry": "Bu (⊥ b)", "relative_intensity": 7, "raman_active": false, "kinetic_energy": "O 91%", "motion": "bends WO₄ groups"}, {"frequency_cm-1": 346, "symmetry": "Bg", "relative_intensity": null, "raman_active": true, "kinetic_energy": "O 92%", "motion": "bends WO₄ groups"}, {"frequency_cm-1": 352, "symmetry": "Ag", "relative_intensity": null, "raman_active": true, "kinetic_energy": "O 90%", "motion": "bends WO₄ groups"}, {"frequency_cm-1": 363, "symmetry": "Au (∥ b)", "relative_intensity": 0, "raman_active": false, "kinetic_energy": "O 87%", "motion": "bends WO₄ groups"}, {"frequency_cm-1": 829, "symmetry": "Bg", "relative_intensity": null, "raman_active": true, "kinetic_energy": "O 89%", "motion": "stretches W–O antisymmetrically"}, {"frequency_cm-1": 830, "symmetry": "Ag", "relative_intensity": null, "raman_active": true, "kinetic_energy": "O 89%", "motion": "stretches W–O antisymmetrically"}, {"frequency_cm-1": 832, "symmetry": "Bg", "relative_intensity": null, "raman_active": true, "kinetic_energy": "O 88%", "motion": "stretches W–O antisymmetrically"}, {"frequency_cm-1": 834, "symmetry": "Ag", "relative_intensity": null, "raman_active": true, "kinetic_energy": "O 88%", "motion": "stretches W–O antisymmetrically"}, {"frequency_cm-1": 837, "symmetry": "Bu (⊥ b)", "relative_intensity": 92, "raman_active": false, "kinetic_energy": "O 89%", "motion": "stretches W–O antisymmetrically"}, {"frequency_cm-1": 837, "symmetry": "Au (∥ b)", "relative_intensity": 22, "raman_active": false, "kinetic_energy": "O 89%", "motion": "stretches W–O antisymmetrically"}, {"frequency_cm-1": 839, "symmetry": "Bu (⊥ b)", "relative_intensity": 39, "raman_active": false, "kinetic_energy": "O 89%", "motion": "stretches W–O antisymmetrically"}, {"frequency_cm-1": 842, "symmetry": "Au (∥ b)", "relative_intensity": 89, "raman_active": false, "kinetic_energy": "O 88%", "motion": "stretches W–O antisymmetrically"}, {"frequency_cm-1": 861, "symmetry": "Bu (⊥ b)", "relative_intensity": 100, "raman_active": false, "kinetic_energy": "O 89%", "motion": "stretches W–O antisymmetrically"}, {"frequency_cm-1": 868, "symmetry": "Ag", "relative_intensity": null, "raman_active": true, "kinetic_energy": "O 88%", "motion": "stretches W–O antisymmetrically"}, {"frequency_cm-1": 871, "symmetry": "Au (∥ b)", "relative_intensity": 0, "raman_active": false, "kinetic_energy": "O 88%", "motion": "stretches W–O antisymmetrically"}, {"frequency_cm-1": 918, "symmetry": "Bg", "relative_intensity": null, "raman_active": true, "kinetic_energy": "O 90%", "motion": "stretches W–O antisymmetrically"}, {"frequency_cm-1": 948, "symmetry": "Ag", "relative_intensity": null, "raman_active": true, "kinetic_energy": "O 100%", "motion": "stretches W–O symmetrically"}, {"frequency_cm-1": 948, "symmetry": "Au (∥ b)", "relative_intensity": 0, "raman_active": false, "kinetic_energy": "O 100%", "motion": "stretches W–O symmetrically"}, {"frequency_cm-1": 950, "symmetry": "Bu (⊥ b)", "relative_intensity": 0, "raman_active": false, "kinetic_energy": "O 100%", "motion": "stretches W–O symmetrically"}, {"frequency_cm-1": 951, "symmetry": "Bg", "relative_intensity": null, "raman_active": true, "kinetic_energy": "O 99%", "motion": "stretches W–O symmetrically"}]}, "ground_state": {"method": "r²SCAN", "program": "dft", "energy_above_hull_meV_per_atom": 4, "magnetic_order": "none"}, "notes_on_the_results": {"notes": ["The second strongest line, at 837 cm⁻¹, is 92% as strong as the strongest, so a small error could make them change places.", "The Born charges, as means over directions and each element's atoms, are 1.20 for K, 1.34 for Na, 3.25 for W and −1.43 for O. A line's dipole needn't follow from the mean Born charges, since their principal values run from −2.70 to −0.76 for O."]}, "run_times": {"this_property": ["r²SCAN DFPT Γ-point phonons, permittivity and Born charges with their ground state (28 atoms, 24 k-points, further k-points of its own for the field's response): 7.2 min on 4 vCPUs (Intel Xeon Platinum 8375C)."]}}